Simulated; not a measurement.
{"molecule": "ZnEt(OH)", "what": "The cross section and rate for the ionisation of ethyl(hydroxo)zinc by electrons, with its polarisability, in the gas", "formula": "C2H6OZn", "ligands": {"Et": "ethyl", "OH": "hydroxo"}, "about": "Each species is calculated as one molecule in vacuum, in its lowest form found. Molecules are chosen to fill series, and some have never been made.", "series": ["The ions of Zn(OH)X, in the gas", "The ions of ZnEtX, in the gas", "The ions of ZnEt₂₋ₙ(OH)ₙ, in the gas"], "method": {"structure": "The lowest form found of the neutral, a singlet, from starts that the learned potential OrbMol-v2 proposed. It was relaxed in ωB97X-D3(BJ), in PySCF.", "cross_section": "The binary-encounter-Bethe (BEB) model of Kim and Rudd (Phys. Rev. A 50, 3954), a formula with no fitted constant, on the binding and kinetic energies of Hartree–Fock orbitals from PySCF 2.15.1. Those are in def2-TZVP. The level with the largest share (98%) of the orbital that ωB97X-D3(BJ)'s ion lacks is moved to ωB97M-V's vertical ionisation energy, as is any that lies above that, and the others keep Hartree–Fock's energies, which are often too deep. The rates depend strongly on those levels, so they're rougher than the peak. It's the total over all the ions that a collision gives, but leaves out excitation followed by autoionisation. Orbitals of like energies are listed together. Atoms beyond Ne have that basis uncontracted, and SBKJC core potentials, after Huo and Kim (Chem. Phys. Lett. 319, 576). Ionisation from those cores is left out.", "on_G₀W₀'s_levels": "The same sum, on ωB97X-D3(BJ)'s orbitals in that basis, with their binding energies from PySCF's G₀W₀ (density-fitted, by analytic continuation), and with no level moved. Each estimates a band of the photoelectron spectrum, without spin–orbit coupling, though beyond about 20 eV a real band often breaks up into satellites. Levels that DFT puts deeper than 40 eV only keep DFT's energies, and are marked so. A level's make-up is Löwdin's, in the free atoms' orbitals.", "dipole_and_polarisability": "ωB97M-V without its VV10 term, in PySCF, with all electrons in x2c-TZVPPall and diffuse functions. The polarisability is the electronic part alone, from the dipole in small static fields."}, "checks_against_measurements": ["On 13 measured peak cross sections of main-group molecules (etchants, CO2 and halides of Si, Ga, Ge and Sn), BEB on Hartree–Fock's levels is off by a mean of 1.54 Å² (20.6%), and it misses the limits that were set beforehand (20% in values, 50% in their differences, and 85% of those with the right sign). Its mean signed error is -9.8%, and its largest is 3.71 Å². Its differences between related molecules are 38% off, and 10 of the 11 that are clearly not zero have the right sign. On those 13, BEB on G₀W₀'s levels is off by 22.7%, and misses the limits too. On 7 more (alcohols, oxides of nitrogen and C2H2), which are too few to judge, the two are off by 12.5% and 20.6%, or 16.1% and 19.5% with a rough value for SiMe4.", "The rates, and the cross sections away from the peak, aren't checked.", "On 240 measured photoelectron bands up to 20 eV, of 50 small closed-shell molecules with no metal (matched in order), G₀W₀ is off by a mean of 0.24 eV (1.6%) and at most 1.0 eV, which passes the limit of 3% that was set beforehand. On 58 measured first bands of closed shells, many with heavy atoms, G₀W₀ is off by a mean of 0.15 eV (1.3%) and at most 0.5 eV, which passes the limit of 3% that was set beforehand. Radicals' aren't checked.", "On 16 measured polarisabilities (of hydrides, halides, three metallocenes and OsO4), ωB97M-V is off by a mean of 0.31 Å³ (3.6%), which passes the limit of 6% that was set beforehand, as do its trends. It had no case like this one, so this counts as unchecked."], "vertical_ionisation_energy_eV": {"ωB97M-V": 10.01, "PBE0-D3(BJ)": 9.77, "r²SCAN-D4": 9.6, "B2GP-PLYP-D3(BJ)": 9.99, "CCSD(T)": 10.07}, "Hartree–Fock_orbitals_[binding_eV,kinetic_eV,electrons]": [[10.4, 32.9, 2, "moved to the ionisation energy"], [12.1, 63.7, 2], [12.7, 62.8, 2], [13.2, 29.6, 2], [13.7, 33.5, 2], [15.5, 27.6, 2], [16.1, 46.4, 2], [16.3, 55.4, 2], [20.9, 226.9, 2], [21.5, 296.3, 8], [22.7, 76.3, 2], [27.4, 35.8, 2], [34.2, 73.8, 2], [106.0, 151.2, 6], [158.3, 79.2, 2], [305.1, 435.9, 4], [557.9, 794.5, 2]], "BEB_cross_section_Å²": {"12 eV": 0.262, "15 eV": 1.1, "20 eV": 3.13, "30 eV": 6.21, "50 eV": 9.03, "70 eV": 9.84, "100 eV": 9.87, "200 eV": 8.35, "500 eV": 5.3, "1000 eV": 3.35}, "its_peak": {"eV": 84, "Å²": 9.95}, "BEB_rate_coefficient_for_Maxwellian_electrons_m³_per_s": {"kT = 2 eV": {"value": 1.8e-16, "with_the_methods'_highest_and_lowest_ionisation_energies": [1.7e-16, 2.1e-16]}, "kT = 3 eV": {"value": 1.6e-15, "with_the_methods'_highest_and_lowest_ionisation_energies": [1.6e-15, 1.8e-15]}, "kT = 5 eV": {"value": 1.1e-14, "with_the_methods'_highest_and_lowest_ionisation_energies": [1.1e-14, 1.2e-14]}, "kT = 10 eV": {"value": 6.2e-14, "with_the_methods'_highest_and_lowest_ionisation_energies": [6.2e-14, 6.4e-14]}}, "on_G₀W₀'s_levels": {"G₀W₀_levels_[binding_eV,kinetic_eV,electrons,make-up]": [[10.1, 37.8, 2, "57% C 2p"], [10.7, 69.5, 2, "95% O 2p"], [11.6, 66.0, 2, "68% O 2p"], [12.6, 32.5, 2, "50% C 2p, 46% H 1s"], [13.0, 37.4, 2, "75% C 2p"], [14.6, 63.5, 2, "50% C 2p, 23% H 1s"], [14.8, 96.4, 2, "39% O 2p"], [15.3, 39.4, 2, "56% C 2p, 28% H 1s"], [17.1, 291.4, 8, "96% Zn 3d"], [17.5, 205.0, 2, "65% Zn 3d, 22% O 2p"], [20.3, 42.6, 2, "38% C 2s, 35% H 1s"], [24.0, 36.0, 2, "61% C 2s, 30% H 1s"], [29.5, 74.3, 2, "76% O 2s"], [90.4, 150.5, 6, "100% Zn 3p", "DFT's"], [137.7, 78.8, 2, "99% Zn 3s", "DFT's"], [279.3, 435.5, 4, "99% C 1s", "DFT's"], [521.8, 793.9, 2, "100% O 1s", "DFT's"]], "BEB_cross_section_Å²": {"12 eV": 0.329, "15 eV": 1.38, "20 eV": 3.6, "30 eV": 6.94, "50 eV": 9.95, "70 eV": 10.8, "100 eV": 10.9, "200 eV": 9.32, "500 eV": 5.97, "1000 eV": 3.79}, "its_peak": {"eV": 86, "Å²": 11.0}, "BEB_rate_coefficient_for_Maxwellian_electrons_m³_per_s": {"kT = 2 eV": 2.1e-16, "kT = 3 eV": 1.9e-15, "kT = 5 eV": 1.3e-14, "kT = 10 eV": 7e-14}, "agreement": "Its first level, at 10.11 eV, is 1% above ωB97M-V's vertical ionisation energy. Its peak is 10% above that on Hartree–Fock's levels, and its rate at kT = 3 eV is 19% above theirs."}, "in_ωB97M-V": {"dipole_moment_D": 1.93, "mean_polarisability_Å³": 8.16}, "atoms_in_ωB97X-D3(BJ)_Å": "Zn 0.000 0.000 0.000; C -1.292 1.298 -2.280; C 0.078 0.977 -1.665; H -1.862 0.391 -2.497; H -1.903 1.910 -1.610; H -1.190 1.850 -3.220; H 0.638 1.902 -1.492; H 0.678 0.394 -2.371; O -0.078 -0.998 1.476; H -0.145 -0.548 2.319", "run_times": ["ωB97X-D3(BJ) relaxations of a neutral species, with its vibrations, and its single points in four functionals and with spin–orbit coupling, and its ions at that structure, its Hartree–Fock orbitals and its dipole in small fields, in PySCF (10 atoms): 478 s on 4 vCPUs (Intel Xeon).", "ωB97X-D3(BJ) single points of a neutral and its cation, with the neutral's Hartree–Fock orbitals and G0W0 levels, in PySCF (10 atoms): 68 s on 4 vCPUs (AMD EPYC)."]}